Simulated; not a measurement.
{"material": "amorphous Mg₀.₇Y₀.₃O₁.₁₅ on Si", "family": "amorphous insulators on silicon, germanium and other cubic channels", "design": {"channel": "Si", "host": "Mg", "guest": "Y", "share": 0.3, "nitrogen": 0}, "what": "one periodic stack of amorphous Mg₀.₇Y₀.₃O₁.₁₅ and Si(001), with two interfaces", "formula": "Mg42Y18O85Si88", "method": "A stack is periodic, with two abrupt interfaces on Si(001), and has no native oxide, interlayer, hydrogen or fixed charge. The insulator has just enough extra anions to take the electrons of the faces' cut bonds. The insulator was melted and quenched between the faces by the learned potential PET-MAD, with every mass set to 25 u, under restraints that keep the channel whole, its back bonds free of anions, the anions apart and the film unpolarised. Then r²SCAN relaxed it for up to about eight steps at one k-point, with the channel's inner planes held, and lined up the two sides by the potentials at their atoms. The insulator's edges are medians over 6 cells of the glass alone, which PET-MAD quenched and r²SCAN relaxed. They are from PBE0 with 1/ε∞ of exact exchange, in one snapshot of PET-MAD's zero-point and 300 K vibrations. The channel's edges are HSE06's at r²SCAN's lattice, with the valence edge raised as spin–orbit coupling raises r²SCAN's. The code is our DFT code, but for the channel's lattice and spin–orbit shift and the glass's ε∞, which are VASP's.", "check_against_measurements": {"summary": "This method failed its check, against internal photoemission from one group on 12 channels and photoemission from seven groups on silicon. Between channels, a change in the insulator's conduction edge over the channel's valence edge was 0.68 eV off (root mean square), where 0.5 was allowed and predicting no change gives 0.70. A change of insulator was 0.69 eV off for electrons, against 0.64, and 0.87 for holes, against 0.92. Without silica, both were about twice as far off as predicting no change. Against internal photoemission, the conduction edges of insulators other than silica lay 0.5 eV too low on silicon, on average, and 0.5 eV too high on germanium. Barriers for holes were 0.7 eV too high on average, and Al₂O₃'s and HfO₂'s on silicon 0.9 to 2.3 eV too high. Nine of the alloy channels weren't compared, SiGe among them. The channel's gap, which the barrier for electrons subtracts, is unchecked, as are the density, the permittivity and the bonds.", "properties": {}}, "caveats": ["The potential feels no long-range field, and it sets where the ions near the interface end up, and so the interface's dipole. Melting eight pairs again in r²SCAN moved their mean barriers by up to 0.7 eV, and the standard errors leave that out.", "A stack has a gap if r²SCAN gives it over 0.3 eV at its one k-point. The others are averaged in, and the mean is unsound if they are the majority.", "By our own rule, a cell is partly crystallised if its cations' strongest Bragg peak is over half a perfect crystal's. Glassy ones have 0.15 to 0.4 of it, and some lie between.", "The hybrid's gaps of these glasses can miss those of real films by about 2 eV either way. Silica's is 9.9 eV against a measured 8.9 (Afanas'ev and Stesmans, 2000)."], "against_photoemission": "This very pair wasn't compared. In the check's MgO on Si, the insulator's conduction edge over the channel's valence edge is 0.80 eV below one group's measured value, and the barrier for holes is 0.31 eV above what follows from that group's gap of the insulator. This design may miss by another amount.", "this_stack": {"electron_barrier_ev": 1.59, "hole_barrier_ev": 2.966, "r2scan_gap_at_one_k_point_ev": 1.257}, "mean_of_all_stacks": {"electron_barrier_ev": 1.595, "hole_barrier_ev": 2.962, "percent_with_a_gap": 100.0}, "partly_crystallised": false, "strongest_bragg_peak_of_the_cations": 0.331, "mean_atom_of_the_channel_faces": {"bonds_to_insulator_anions": 2.0, "bonds_to_insulator_cations": 0.312, "bonds_along_the_face": 0.0, "share_with_under_four_bonds": 0.0}, "largest_force_left_ev_angstrom": 0.049, "quench_ps": 14.1, "structure_from_learned_potential": {"lattice_angstrom": [[10.88, 0.0, 0.0], [0.0, 10.88, 0.0], [0.0, 0.0, 31.393]], "sites_fractional": [["Si", 0.0045, 0.02, 0.4321], ["Si", 0.2287, 0.215, 0.4319], ["Si", 0.0282, 0.5226, 0.4292], ["Si", 0.2221, 0.7467, 0.4358], ["Si", 0.5226, 0.0155, 0.4345], ["Si", 0.7265, 0.2293, 0.4349], ["Si", 0.4959, 0.5266, 0.4247], ["Si", 0.7195, 0.7126, 0.4342], ["Si", 0.1313, 0.3709, 0.3905], ["Si", 0.3772, 0.1163, 0.3902], ["Si", 0.1165, 0.8805, 0.39], ["Si", 0.3667, 0.6493, 0.3869], ["Si", 0.6163, 0.3722, 0.3914], ["Si", 0.8695, 0.1314, 0.3894], ["Si", 0.6298, 0.873, 0.392], ["Si", 0.8707, 0.6192, 0.3898], ["Si", 1.0, 0.2526, 0.3467], ["Si", 0.2492, 0.9962, 0.3466], ["Si", 0.995, 0.7501, 0.347], ["Si", 0.2526, 0.5026, 0.3469], ["Si", 0.4957, 0.2482, 0.3467], ["Si", 0.7518, 0.9984, 0.347], ["Si", 0.5039, 0.7585, 0.3455], ["Si", 0.7465, 0.4935, 0.347], ["Si", 0.125, 0.125, 0.3032], ["Si", 0.375, 0.375, 0.3032], ["Si", 0.125, 0.625, 0.3032], ["Si", 0.375, 0.875, 0.3032], ["Si", 0.625, 0.125, 0.3032], ["Si", 0.875, 0.375, 0.3032], ["Si", 0.625, 0.625, 0.3032], ["Si", 0.875, 0.875, 0.3032], ["Si", 0.0, 0.0, 0.2599], ["Si", 0.25, 0.25, 0.2599], ["Si", 0.0, 0.5, 0.2599], ["Si", 0.25, 0.75, 0.2599], ["Si", 0.5, 0.0, 0.2599], ["Si", 0.75, 0.25, 0.2599], ["Si", 0.5, 0.5, 0.2599], ["Si", 0.75, 0.75, 0.2599], ["Si", 0.125, 0.375, 0.2166], ["Si", 0.375, 0.125, 0.2166], ["Si", 0.125, 0.875, 0.2166], ["Si", 0.375, 0.625, 0.2166], ["Si", 0.625, 0.375, 0.2166], ["Si", 0.875, 0.125, 0.2166], ["Si", 0.625, 0.875, 0.2166], ["Si", 0.875, 0.625, 0.2166], ["Si", 0.0, 0.25, 0.1733], ["Si", 0.25, 0.0, 0.1733], ["Si", 0.0, 0.75, 0.1733], ["Si", 0.25, 0.5, 0.1733], ["Si", 0.5, 0.25, 0.1733], ["Si", 0.75, 0.0, 0.1733], ["Si", 0.5, 0.75, 0.1733], ["Si", 0.75, 0.5, 0.1733], ["Si", 0.125, 0.125, 0.13], ["Si", 0.375, 0.375, 0.13], ["Si", 0.125, 0.625, 0.13], ["Si", 0.375, 0.875, 0.13], ["Si", 0.625, 0.125, 0.13], ["Si", 0.875, 0.375, 0.13], ["Si", 0.625, 0.625, 0.13], ["Si", 0.875, 0.875, 0.13], ["Si", 0.003, 0.9969, 0.0879], ["Si", 0.2496, 0.2516, 0.083], ["Si", 0.0066, 0.496, 0.0837], ["Si", 0.2482, 0.7503, 0.0839], ["Si", 0.4956, 0.004, 0.0857], ["Si", 0.7509, 0.2483, 0.0866], ["Si", 0.4983, 0.5011, 0.0858], ["Si", 0.7574, 0.7423, 0.0891], ["Si", 0.1241, 0.3734, 0.0346], ["Si", 0.3787, 0.1298, 0.0374], ["Si", 0.1219, 0.879, 0.0405], ["Si", 0.3693, 0.6212, 0.0396], ["Si", 0.6275, 0.3733, 0.0436], ["Si", 0.8762, 0.1174, 0.0458], ["Si", 0.6275, 0.8676, 0.0508], ["Si", 0.8852, 0.6282, 0.0422], ["Si", 0.9979, 0.2226, 0.9964], ["Si", 0.2217, 0.0282, 0.9976], ["Si", 0.9784, 0.7758, 0.9953], ["Si", 0.2789, 0.4768, 0.9895], ["Si", 0.4964, 0.274, 0.9944], ["Si", 0.7632, 0.9702, 0.0076], ["Si", 0.5249, 0.7342, 0.0056], ["Si", 0.7385, 0.5186, 0.0038], ["O", 0.4889, 0.9757, 0.8977], ["Mg", 0.1662, 0.9301, 0.6249], ["Mg", 0.1993, 0.8939, 0.7433], ["O", 0.1088, 0.1258, 0.9782], ["Mg", 0.9391, 0.8739, 0.6843], ["Mg", 0.2134, 0.6091, 0.7928], ["Mg", 0.93, 0.7818, 0.5851], ["O", 0.0355, 0.2435, 0.5437], ["O", 0.8283, 0.4702, 0.545], ["O", 0.9169, 0.9507, 0.5606], ["O", 0.7683, 0.5005, 0.953], ["O", 0.422, 0.3269, 0.868], ["Mg", 0.9101, 0.3977, 0.6858], ["O", 0.608, 0.0576, 0.6442], ["O", 0.0109, 0.023, 0.6473], ["O", 0.2804, 0.2428, 0.4796], ["Mg", 0.592, 0.1266, 0.5869], ["O", 0.1995, 0.9962, 0.5428], ["Mg", 0.7828, 0.8774, 0.7688], ["O", 0.3014, 0.0173, 0.816], ["Y", 0.4138, 0.1241, 0.8643], ["Mg", 0.6497, 0.4331, 0.7291], ["Mg", 0.394, 0.6134, 0.8725], ["Mg", 0.064, 0.8918, 0.5183], ["O", 0.0295, 0.7163, 0.8574], ["O", 0.2973, 0.4367, 0.5525], ["Mg", 0.6198, 0.496, 0.6535], ["Mg", 0.3688, 0.4602, 0.6903], ["Mg", 0.7339, 0.1611, 0.9359], ["Y", 0.4009, 0.4082, 0.8043], ["Y", 0.8678, 0.3889, 0.7831], ["O", 0.1337, 0.6247, 0.4403], ["O", 0.0813, 0.0421, 0.7462], ["O", 0.5624, 0.1094, 0.8148], ["O", 0.2595, 0.5188, 0.8442], ["O", 0.5592, 0.5569, 0.6001], ["Mg", 0.703, 0.3314, 0.5314], ["Y", 0.9143, 0.8557, 0.8913], ["O", 0.2837, 0.0495, 0.656], ["O", 0.9642, 0.7485, 0.642], ["O", 0.5891, 0.6009, 0.7033], ["O", 0.2503, 0.5211, 0.9415], ["Mg", 0.1517, 0.401, 0.7391], ["Y", 0.7656, 0.0939, 0.8372], ["O", 0.1747, 0.7828, 0.7899], ["O", 0.4075, 0.4969, 0.4647], ["O", 0.5844, 0.9575, 0.5593], ["O", 0.6753, 0.0247, 0.9714], ["O", 0.5145, 0.1099, 0.7261], ["Mg", 0.6226, 0.2065, 0.7638], ["O", 0.0092, 0.2876, 0.7271], ["O", 0.2895, 0.7535, 0.8899], ["Mg", 0.4419, 0.0193, 0.7742], ["Mg", 0.7432, 0.6902, 0.7172], ["Mg", 0.9052, 0.1485, 0.749], ["O", 0.5947, 0.3829, 0.7845], ["Y", 0.4753, 0.6961, 0.7513], ["Y", 0.3765, 0.8912, 0.5336], ["O", 0.0505, 0.5166, 0.7823], ["Y", 0.4409, 0.1899, 0.6662], ["Mg", 0.4108, 0.6667, 0.606], ["Mg", 0.9803, 0.611, 0.7345], ["O", 0.1135, 0.121, 0.4491], ["Mg", 0.5122, 0.5803, 0.5101], ["O", 0.234, 0.794, 0.4851], ["Mg", 0.8888, 0.6172, 0.509], ["O", 0.7862, 0.0166, 0.8989], ["O", 0.7666, 0.2841, 0.7319], ["O", 0.5705, 0.2529, 0.9502], ["O", 0.0039, 0.2968, 0.6326], ["Mg", 0.2158, 0.8633, 0.8462], ["O", 0.6298, 0.1175, 0.45], ["O", 0.3893, 0.8765, 0.7388], ["O", 0.4092, 0.6932, 0.5414], ["O", 0.7427, 0.8633, 0.6875], ["Y", 0.1356, 0.1466, 0.8128], ["O", 0.082, 0.5289, 0.5916], ["O", 0.4633, 0.8054, 0.6392], ["Y", 0.1381, 0.657, 0.6499], ["O", 0.0134, 0.7223, 0.5327], ["O", 0.7574, 0.0486, 0.7565], ["O", 0.4727, 0.6253, 0.8148], ["O", 0.9474, 0.961, 0.4747], ["O", 0.4663, 0.9496, 0.4755], ["O", 0.3848, 0.3708, 0.983], ["O", 0.7761, 0.7436, 0.481], ["Mg", 0.6647, 0.0285, 0.7027], ["O", 0.2441, 0.2901, 0.7815], ["Mg", 0.6407, 0.9144, 0.9201], ["O", 0.9792, 0.4889, 0.4763], ["O", 0.7541, 0.7526, 0.5723], ["O", 0.9244, 0.7799, 0.7425], ["Mg", 0.5722, 0.3636, 0.8982], ["O", 0.7942, 0.4809, 0.6367], ["O", 0.2615, 0.309, 0.6783], ["O", 0.261, 0.9799, 0.9507], ["O", 0.0545, 0.4613, 0.8933], ["O", 0.7887, 0.2851, 0.4775], ["O", 0.0257, 0.737, 0.9484], ["O", 0.9082, 0.2484, 0.9555], ["Mg", 0.3826, 0.3644, 0.5039], ["Y", 0.9289, 0.1362, 0.5919], ["Mg", 0.379, 0.8654, 0.9263], ["O", 0.6044, 0.6162, 0.4496], ["O", 0.5473, 0.4071, 0.5265], ["Mg", 0.36, 0.8946, 0.6776], ["O", 0.822, 0.5251, 0.7306], ["O", 0.0815, 0.9722, 0.8698], ["O", 0.2052, 0.2049, 0.8783], ["O", 0.7301, 0.269, 0.8834], ["Mg", 0.7302, 0.5771, 0.5859], ["O", 0.0688, 0.5154, 0.6926], ["O", 0.9245, 0.2054, 0.81], ["Y", 0.1215, 0.1544, 0.6871], ["Mg", 0.1415, 0.6447, 0.9097], ["O", 0.6665, 0.7423, 0.7737], ["O", 0.5608, 0.5454, 0.8909], ["O", 0.3196, 0.5354, 0.7457], ["Y", 0.671, 0.636, 0.837], ["Y", 0.1972, 0.3773, 0.6113], ["Y", 0.7554, 0.9132, 0.5229], ["O", 0.1864, 0.8307, 0.6833], ["Mg", 0.1629, 0.1504, 0.5158], ["Mg", 0.1405, 0.0786, 0.9145], ["Mg", 0.2283, 0.3868, 0.888], ["Mg", 0.6447, 0.6408, 0.9329], ["Y", 0.6389, 0.8645, 0.6241], ["O", 0.7208, 0.7574, 0.8937], ["O", 0.8648, 0.8755, 0.9836], ["O", 0.4556, 0.242, 0.5982], ["Y", 0.1965, 0.6294, 0.5417], ["O", 0.8593, 0.9022, 0.8237], ["O", 0.5155, 0.7808, 0.956], ["O", 0.628, 0.6236, 0.996], ["Y", 0.8734, 0.397, 0.9058], ["O", 0.5263, 0.3716, 0.6839], ["O", 0.3145, 0.5352, 0.6362], ["O", 0.2226, 0.7706, 0.5922], ["Mg", 0.0002, 0.8076, 0.8021], ["Mg", 0.9288, 0.4369, 0.599], ["Mg", 0.4638, 0.4128, 0.5824], ["O", 0.7496, 0.1915, 0.5667], ["Mg", 0.0127, 0.5485, 0.8423], ["Mg", 0.9358, 0.3457, 0.5073], ["O", 0.8331, 0.5045, 0.8411]]}, "structure_after_r2scan": {"lattice_angstrom": [[10.88, 0.0, 0.0], [0.0, 10.88, 0.0], [0.0, 0.0, 31.393]], "sites_fractional": [["Si", 0.0055, 0.0216, 0.4326], ["Si", 0.2287, 0.2185, 0.4321], ["Si", 0.0291, 0.5226, 0.4288], ["Si", 0.225, 0.7443, 0.4362], ["Si", 0.523, 0.0163, 0.4352], ["Si", 0.7263, 0.2299, 0.4356], ["Si", 0.4981, 0.5277, 0.4256], ["Si", 0.7233, 0.7137, 0.435], ["Si", 0.1313, 0.3716, 0.39], ["Si", 0.3769, 0.1173, 0.3908], ["Si", 0.1187, 0.881, 0.3912], ["Si", 0.3682, 0.6475, 0.387], ["Si", 0.617, 0.3731, 0.3922], ["Si", 0.8688, 0.1315, 0.3901], ["Si", 0.6304, 0.8734, 0.3929], ["Si", 0.8717, 0.6201, 0.3898], ["Si", 0.9996, 0.2518, 0.3467], ["Si", 0.2496, 0.9968, 0.3467], ["Si", 0.9968, 0.7514, 0.3472], ["Si", 0.253, 0.5028, 0.3466], ["Si", 0.4965, 0.2488, 0.347], ["Si", 0.7515, 0.9982, 0.3471], ["Si", 0.5045, 0.7584, 0.3456], ["Si", 0.7467, 0.494, 0.347], ["Si", 0.125, 0.125, 0.3032], ["Si", 0.375, 0.375, 0.3032], ["Si", 0.125, 0.625, 0.3032], ["Si", 0.375, 0.875, 0.3032], ["Si", 0.625, 0.125, 0.3032], ["Si", 0.875, 0.375, 0.3032], ["Si", 0.625, 0.625, 0.3032], ["Si", 0.875, 0.875, 0.3032], ["Si", 0.0, 0.0, 0.2599], ["Si", 0.25, 0.25, 0.2599], ["Si", 0.0, 0.5, 0.2599], ["Si", 0.25, 0.75, 0.2599], ["Si", 0.5, 0.0, 0.2599], ["Si", 0.75, 0.25, 0.2599], ["Si", 0.5, 0.5, 0.2599], ["Si", 0.75, 0.75, 0.2599], ["Si", 0.125, 0.375, 0.2166], ["Si", 0.375, 0.125, 0.2166], ["Si", 0.125, 0.875, 0.2166], ["Si", 0.375, 0.625, 0.2166], ["Si", 0.625, 0.375, 0.2166], ["Si", 0.875, 0.125, 0.2166], ["Si", 0.625, 0.875, 0.2166], ["Si", 0.875, 0.625, 0.2166], ["Si", 0.0, 0.25, 0.1733], ["Si", 0.25, 0.0, 0.1733], ["Si", 0.0, 0.75, 0.1733], ["Si", 0.25, 0.5, 0.1733], ["Si", 0.5, 0.25, 0.1733], ["Si", 0.75, 0.0, 0.1733], ["Si", 0.5, 0.75, 0.1733], ["Si", 0.75, 0.5, 0.1733], ["Si", 0.125, 0.125, 0.13], ["Si", 0.375, 0.375, 0.13], ["Si", 0.125, 0.625, 0.13], ["Si", 0.375, 0.875, 0.13], ["Si", 0.625, 0.125, 0.13], ["Si", 0.875, 0.375, 0.13], ["Si", 0.625, 0.625, 0.13], ["Si", 0.875, 0.875, 0.13], ["Si", 0.0026, 0.9973, 0.0884], ["Si", 0.2496, 0.2516, 0.0834], ["Si", 0.0067, 0.4961, 0.0845], ["Si", 0.2485, 0.7502, 0.0849], ["Si", 0.4956, 0.004, 0.0864], ["Si", 0.751, 0.2481, 0.0874], ["Si", 0.4988, 0.5011, 0.0863], ["Si", 0.7573, 0.7422, 0.0896], ["Si", 0.1236, 0.3736, 0.0354], ["Si", 0.3792, 0.1296, 0.0382], ["Si", 0.1221, 0.8782, 0.0419], ["Si", 0.3693, 0.6221, 0.0407], ["Si", 0.6278, 0.3725, 0.0446], ["Si", 0.875, 0.1179, 0.0467], ["Si", 0.6271, 0.8686, 0.0518], ["Si", 0.8859, 0.6281, 0.0431], ["Si", 0.9978, 0.2226, 0.9982], ["Si", 0.221, 0.0277, 0.9997], ["Si", 0.9789, 0.7764, 0.9971], ["Si", 0.2785, 0.4779, 0.9918], ["Si", 0.4953, 0.275, 0.9961], ["Si", 0.7632, 0.9704, 0.0087], ["Si", 0.5264, 0.7337, 0.0073], ["Si", 0.739, 0.5182, 0.0054], ["O", 0.4902, 0.9771, 0.8994], ["Mg", 0.1537, 0.9167, 0.6355], ["Mg", 0.2112, 0.8961, 0.7463], ["O", 0.1081, 0.1243, 0.9805], ["Mg", 0.9351, 0.8802, 0.6872], ["Mg", 0.2189, 0.6134, 0.7951], ["Mg", 0.9426, 0.7844, 0.5858], ["O", 0.0386, 0.2459, 0.545], ["O", 0.8366, 0.4713, 0.5456], ["O", 0.9254, 0.9544, 0.5626], ["O", 0.7703, 0.4999, 0.9548], ["O", 0.4234, 0.3305, 0.8703], ["Mg", 0.9272, 0.4083, 0.6855], ["O", 0.6141, 0.0571, 0.6463], ["O", 0.0082, 0.0329, 0.6541], ["O", 0.2803, 0.2499, 0.4797], ["Mg", 0.6012, 0.1285, 0.5888], ["O", 0.2077, 0.9985, 0.5386], ["Mg", 0.7883, 0.8743, 0.7717], ["O", 0.3089, 0.0194, 0.8184], ["Y", 0.418, 0.1277, 0.8663], ["Mg", 0.6575, 0.4312, 0.7313], ["Mg", 0.3973, 0.6165, 0.8747], ["Mg", 0.0726, 0.8924, 0.518], ["O", 0.0315, 0.7166, 0.8601], ["O", 0.3062, 0.4391, 0.5547], ["Mg", 0.6326, 0.4958, 0.6549], ["Mg", 0.3851, 0.4612, 0.6926], ["Mg", 0.7343, 0.1622, 0.9373], ["Y", 0.4009, 0.412, 0.8066], ["Y", 0.8819, 0.3895, 0.7841], ["O", 0.1332, 0.6252, 0.4408], ["O", 0.0923, 0.0451, 0.7495], ["O", 0.5696, 0.1104, 0.8171], ["O", 0.2607, 0.524, 0.8474], ["O", 0.5706, 0.557, 0.6018], ["Mg", 0.7095, 0.3334, 0.5333], ["Y", 0.9173, 0.8561, 0.8936], ["O", 0.2856, 0.0486, 0.6608], ["O", 0.0021, 0.782, 0.6415], ["O", 0.5935, 0.5967, 0.7054], ["O", 0.2498, 0.5244, 0.944], ["Mg", 0.1626, 0.4058, 0.7403], ["Y", 0.7717, 0.0939, 0.8386], ["O", 0.1809, 0.7867, 0.7931], ["O", 0.4118, 0.5, 0.4664], ["O", 0.5983, 0.9606, 0.5603], ["O", 0.6756, 0.025, 0.9726], ["O", 0.5201, 0.1099, 0.7282], ["Mg", 0.6216, 0.2111, 0.7665], ["O", 0.0139, 0.294, 0.7294], ["O", 0.2933, 0.7562, 0.8922], ["Mg", 0.451, 0.0189, 0.7769], ["Mg", 0.7461, 0.6876, 0.7192], ["Mg", 0.9086, 0.1504, 0.7505], ["O", 0.5873, 0.387, 0.7852], ["Y", 0.4805, 0.6947, 0.7532], ["Y", 0.3802, 0.8922, 0.5346], ["O", 0.0584, 0.5208, 0.7845], ["Y", 0.4473, 0.1892, 0.6681], ["Mg", 0.4218, 0.6695, 0.6075], ["Mg", 0.9879, 0.6151, 0.7372], ["O", 0.1124, 0.1259, 0.4494], ["Mg", 0.5196, 0.5816, 0.5108], ["O", 0.242, 0.7881, 0.4857], ["Mg", 0.898, 0.6171, 0.5093], ["O", 0.7895, 0.0183, 0.9007], ["O", 0.7702, 0.283, 0.739], ["O", 0.5691, 0.2531, 0.952], ["O", 0.0168, 0.3005, 0.6345], ["Mg", 0.2243, 0.8676, 0.8483], ["O", 0.6281, 0.1203, 0.4506], ["O", 0.4027, 0.8774, 0.742], ["O", 0.4207, 0.6948, 0.5428], ["O", 0.7481, 0.8575, 0.6878], ["Y", 0.1406, 0.1469, 0.8146], ["O", 0.0921, 0.5318, 0.5945], ["O", 0.4751, 0.8061, 0.6416], ["Y", 0.1559, 0.6562, 0.6523], ["O", 0.0223, 0.7227, 0.5336], ["O", 0.7666, 0.0427, 0.7569], ["O", 0.4751, 0.6298, 0.8175], ["O", 0.9506, 0.9622, 0.4759], ["O", 0.4696, 0.9522, 0.4769], ["O", 0.3842, 0.372, 0.9848], ["O", 0.7801, 0.7411, 0.4823], ["Mg", 0.6681, 0.0242, 0.7049], ["O", 0.2471, 0.2924, 0.784], ["Mg", 0.6432, 0.9159, 0.9207], ["O", 0.9809, 0.4862, 0.4758], ["O", 0.7674, 0.7529, 0.5747], ["O", 0.9305, 0.7825, 0.7447], ["Mg", 0.5744, 0.3658, 0.8998], ["O", 0.8095, 0.4881, 0.6377], ["O", 0.271, 0.3133, 0.6813], ["O", 0.2618, 0.9791, 0.953], ["O", 0.0565, 0.4563, 0.8946], ["O", 0.7893, 0.2821, 0.4789], ["O", 0.028, 0.7388, 0.9504], ["O", 0.9098, 0.2495, 0.957], ["Mg", 0.3874, 0.3661, 0.5052], ["Y", 0.9364, 0.1381, 0.5946], ["Mg", 0.3818, 0.8674, 0.9286], ["O", 0.6077, 0.6176, 0.4496], ["O", 0.5537, 0.4082, 0.5277], ["Mg", 0.3722, 0.8962, 0.6799], ["O", 0.8307, 0.5256, 0.7317], ["O", 0.0854, 0.9723, 0.8711], ["O", 0.2109, 0.2041, 0.8809], ["O", 0.7307, 0.269, 0.8851], ["Mg", 0.7405, 0.5784, 0.5864], ["O", 0.0763, 0.5221, 0.6947], ["O", 0.9315, 0.2046, 0.8124], ["Y", 0.1289, 0.1598, 0.6907], ["Mg", 0.1453, 0.6488, 0.9111], ["O", 0.6722, 0.7398, 0.7756], ["O", 0.5643, 0.5471, 0.8929], ["O", 0.3246, 0.5362, 0.7477], ["Y", 0.6748, 0.6365, 0.8388], ["Y", 0.209, 0.379, 0.6137], ["Y", 0.7662, 0.9116, 0.5241], ["O", 0.2077, 0.8214, 0.6887], ["Mg", 0.1645, 0.1537, 0.5155], ["Mg", 0.1436, 0.078, 0.9161], ["Mg", 0.2304, 0.387, 0.8897], ["Mg", 0.6482, 0.6425, 0.9347], ["Y", 0.6476, 0.8657, 0.6242], ["O", 0.7244, 0.7586, 0.8958], ["O", 0.8655, 0.8757, 0.9854], ["O", 0.4617, 0.2423, 0.6001], ["Y", 0.2073, 0.6312, 0.544], ["O", 0.8619, 0.9007, 0.8264], ["O", 0.5167, 0.7811, 0.9578], ["O", 0.6289, 0.6232, 0.9979], ["Y", 0.8744, 0.3972, 0.9065], ["O", 0.54, 0.3678, 0.6844], ["O", 0.3276, 0.5361, 0.6387], ["O", 0.2373, 0.7705, 0.594], ["Mg", 0.0071, 0.8123, 0.8051], ["Mg", 0.9402, 0.4349, 0.5983], ["Mg", 0.4735, 0.4134, 0.584], ["O", 0.7588, 0.2013, 0.5717], ["Mg", 0.0178, 0.5493, 0.8445], ["Mg", 0.9394, 0.3426, 0.5067], ["O", 0.837, 0.5048, 0.8423]]}, "definitions": "The barrier for holes is the channel's valence edge less the insulator's, and that for electrons is the insulator's conduction edge less the channel's. By our own rule, the glass's valence edge passes over one filled level for every 20 anions, which in oxides usually puts it 0.2 to 0.7 eV under the highest, and with nitrogen can put it further. Its conduction edge passes over up to as many empty levels that are spread over fewer than ten atoms.", "run_times": ["r²SCAN and HSE06 on the channel's crystal in our DFT code (8 atoms): 26 s on 16 vCPUs (Intel Xeon).", "melt, quench and vibrations of the glass with PET-MAD, 6 runs (116 atoms): 1,567 to 2,259 s each on 4 vCPUs (AMD EPYC).", "r²SCAN relaxation of the glass in our DFT code, 6 runs (116 atoms): 139 to 597 s each on 16 vCPUs (AMD EPYC, Intel Xeon).", "levels of the glass in our DFT code, once with HSE06 and twice with dielectric-dependent PBE0, 6 runs (116 atoms): 293 to 658 s each on 16 vCPUs (AMD EPYC, Intel Xeon).", "melt and quench of the insulator on the channel with PET-MAD, 10 runs (233 atoms): 1,091 to 3,109 s each on 16 vCPUs (AMD EPYC, Intel Xeon).", "r²SCAN relaxation of the stack in our DFT code, 10 runs (233 atoms): 112 to 345 s each on 16 vCPUs (AMD EPYC, Intel Xeon)."]}